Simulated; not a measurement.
{"series": "surface segregation, as the face changes (dopant: Si; its sublattice: cation sites; crystal: GaAs; cover: none; strain: strained by −3.0% in its plane)", "what_changes": "the face", "about": "These values are gathered from the members' own records, and the series may have further members that aren't given here. A pair of members is compared in the methods that have both. The methods disagree on it if two put it in opposite orders, each by more than any stated margin, and it's otherwise too close to tell if one is within that margin. Signs are counted likewise. A percentage is null where the mean size is within the margin. Agreement between methods doesn't show that they're right.", "quantities": [{"quantity": "the segregation energy from a deep layer to the lowest site in the outermost layer of the atoms that it replaces, with any cover left in place, in eV", "methods_and_checks": ["Plane-wave PAW DFT on slabs in the DFT code, with no zero-point terms. The structures were relaxed with r²SCAN+rVV10, and any other method is a single point on those. This sort of step missed our check against measurements. Against 6 measured segregation enthalpies on Si(001) and Ge(001), r²SCAN+rVV10 was off by 0.29 eV on average (53% of their mean size), and too low in 4. On the same structures the error was 0.30 eV (53%) in HSE06-D3(BJ), 0.26 eV (47%) in rev-vdW-DF2, 0.28 eV (51%) in RPBE. Of 9 differences over 0.3 eV between those cases, r²SCAN+rVV10 had the right sign in 8, and was off by 0.39 eV (72%) on average. The references are all one laboratory's, from growth that may not have reached equilibrium, and no compound was checked. RPBE has no dispersion term, so can put a state that dispersion binds, as it does a large adsorbed molecule, far too high. The methods' agreement is therefore also counted without it. "], "members": [{"member": "(001)-c(4×4)β", "note": "The program warned of one of its states in HSE06-D3(BJ).", "r²SCAN+rVV10": -0.83, "HSE06-D3(BJ)": -0.94, "rev-vdW-DF2": -0.67, "RPBE": -0.67}, {"member": "(110)", "r²SCAN+rVV10": -0.75, "HSE06-D3(BJ)": -0.9, "rev-vdW-DF2": -0.36, "RPBE": -0.26}], "agreement": {"margin": 0.03, "all methods but RPBE": {"on_each_member's_sign": {"agree": 2, "disagree": 0}, "on_each_pair's_order": {"agree": 1, "disagree": 0}}, "all methods": {"on_each_member's_sign": {"agree": 2, "disagree": 0}, "on_each_pair's_order": {"agree": 1, "disagree": 0}}, "HSE06-D3(BJ) against r²SCAN+rVV10": {"on_each_member's_sign": {"agree": 2, "disagree": 0}, "on_each_pair's_order": {"agree": 1, "disagree": 0}, "mean_difference": -0.13, "mean_absolute_difference_as_percent_of_the_mean_size": 16.5, "mean_absolute_difference_in_changes_between_members_as_percent_of_their_mean_size": 50.0}, "rev-vdW-DF2 against r²SCAN+rVV10": {"on_each_member's_sign": {"agree": 2, "disagree": 0}, "on_each_pair's_order": {"agree": 1, "disagree": 0}, "mean_difference": 0.275, "mean_absolute_difference_as_percent_of_the_mean_size": 34.8, "mean_absolute_difference_in_changes_between_members_as_percent_of_their_mean_size": 287.5}, "RPBE against r²SCAN+rVV10": {"on_each_member's_sign": {"agree": 2, "disagree": 0}, "on_each_pair's_order": {"agree": 1, "disagree": 0}, "mean_difference": 0.325, "mean_absolute_difference_as_percent_of_the_mean_size": 41.1, "mean_absolute_difference_in_changes_between_members_as_percent_of_their_mean_size": 412.5}}}, {"quantity": "the segregation energy from a deep layer to the lowest site in the second outermost layer of the atoms that it replaces, with any cover left in place, in eV", "methods_and_checks": ["Plane-wave PAW DFT on slabs in the DFT code, with no zero-point terms. The structures were relaxed with r²SCAN+rVV10, and any other method is a single point on those. This sort of step missed our check against measurements. Against 6 measured segregation enthalpies on Si(001) and Ge(001), r²SCAN+rVV10 was off by 0.29 eV on average (53% of their mean size), and too low in 4. On the same structures the error was 0.30 eV (53%) in HSE06-D3(BJ), 0.26 eV (47%) in rev-vdW-DF2, 0.28 eV (51%) in RPBE. Of 9 differences over 0.3 eV between those cases, r²SCAN+rVV10 had the right sign in 8, and was off by 0.39 eV (72%) on average. The references are all one laboratory's, from growth that may not have reached equilibrium, and no compound was checked. RPBE has no dispersion term, so can put a state that dispersion binds, as it does a large adsorbed molecule, far too high. The methods' agreement is therefore also counted without it. "], "members": [{"member": "(001)-c(4×4)β", "note": "The program warned of one of its states in HSE06-D3(BJ).", "r²SCAN+rVV10": -0.36, "HSE06-D3(BJ)": -0.43, "rev-vdW-DF2": -0.29, "RPBE": -0.27}, {"member": "(110)", "note": "The program warned of one of its states in HSE06-D3(BJ).", "r²SCAN+rVV10": -0.39, "HSE06-D3(BJ)": -0.53, "rev-vdW-DF2": -0.14, "RPBE": -0.02}], "agreement": {"margin": 0.03, "all methods but RPBE": {"on_each_member's_sign": {"agree": 2, "disagree": 0}, "on_each_pair's_order": {"agree": 0, "disagree": 1}}, "all methods": {"on_each_member's_sign": {"agree": 1, "disagree": 0, "too_close_to_tell": 1}, "on_each_pair's_order": {"agree": 0, "disagree": 1}}, "HSE06-D3(BJ) against r²SCAN+rVV10": {"on_each_member's_sign": {"agree": 2, "disagree": 0}, "on_each_pair's_order": {"agree": 0, "disagree": 0, "too_close_to_tell": 1}, "mean_difference": -0.105, "mean_absolute_difference_as_percent_of_the_mean_size": 28.0, "mean_absolute_difference_in_changes_between_members_as_percent_of_their_mean_size": 233.3}, "rev-vdW-DF2 against r²SCAN+rVV10": {"on_each_member's_sign": {"agree": 2, "disagree": 0}, "on_each_pair's_order": {"agree": 0, "disagree": 0, "too_close_to_tell": 1}, "mean_difference": 0.16, "mean_absolute_difference_as_percent_of_the_mean_size": 42.7, "mean_absolute_difference_in_changes_between_members_as_percent_of_their_mean_size": 600.0}, "RPBE against r²SCAN+rVV10": {"on_each_member's_sign": {"agree": 1, "disagree": 0, "too_close_to_tell": 1}, "on_each_pair's_order": {"agree": 0, "disagree": 0, "too_close_to_tell": 1}, "mean_difference": 0.23, "mean_absolute_difference_as_percent_of_the_mean_size": 61.3, "mean_absolute_difference_in_changes_between_members_as_percent_of_their_mean_size": 933.3}}}]}